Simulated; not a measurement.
{"formula": "Eu2GdUO6", "space_group": "Fm-3m", "property": "band gap", "method": {"name": "HSE06, without phonons or spin–orbit coupling", "program": "our DFT code", "known_error": "In our tests on three rock-salt chalcogenides of divalent europium, HSE06's gap was 1 to 1.5 eV narrower than the measured one, and we have no test on its other compounds."}, "notes": ["With divalent europium this gap depends on the code: VASP's is usually about 0.3 eV narrower than our DFT code's.", "Spin–orbit coupling, which is left out, splits a partly filled f shell, and may change this gap markedly.", "The remaining notes are on the crystal's structure and ground state.", "r²SCAN can make the volume of a compound of divalent Eu 5% too small.", "The ground state's moments on uranium are the spins alone, without the orbital moments that spin–orbit coupling brings. The real moments on uranium, and their order, may be quite different, or they may vanish.", "r²SCAN puts europium's filled 4f states too high, so the real gap may be much wider than r²SCAN's.", "r²SCAN+U can choose the wrong magnetic order, or give one to a crystal that really has none."], "values": {"band_gap_eV": 3.0, "gap_type": "direct", "valence_top_at": "Γ", "conduction_bottom_at": "Γ", "least_direct_gap_eV": 3.0, "band_gap_with_spin_orbit_eV": null, "sizes_of_the_largest_moments_within_atomic_spheres_μB": {"Eu": 6.94, "Gd": 6.83, "U": 0.86}}, "structure": {"cell": {"a": 8.705}, "sites": [["Eu", "8c", 0.25, 0.25, 0.25], ["Gd", "4a", 0, 0, 0], ["U", "4b", 0.5, 0.5, 0.5], ["O", "24e", 0.2558, 0, 0]], "relaxed_in": "r²SCAN+U (U = 1 eV on uranium)", "starting_structure": "a guess, made by putting other elements into another crystal's structure, and relaxing or resizing it with learned potentials"}, "ground_state": {"method": "r²SCAN+U", "program": "our DFT code", "energy_above_hull_meV_per_atom": 231, "band_gap_eV": 1.13, "band_gap_with_spin_orbit_eV": 0.81, "magnetic_order": "ferromagnetic"}, "notes_on_the_results": {"notes": ["Both edges belong to the majority spin.", "HSE06 with spin–orbit coupling isn't set up here for magnets. The change that the coupling makes in r²SCAN+U would leave a gap of 2.67 eV, but what it does to this partly filled shell there needn't hold in HSE06."]}, "run_times": {"this_property": ["Our DFT code, HSE06 single point, 2 runs (10 atoms, 4×4×4 k-mesh, spin-polarised): 35 to 41 s each on 16 vCPUs (Intel Xeon).", "Our DFT code, PBEsol+U single point, 2 runs (10 atoms, 16 k-points, spin-polarised): 13 to 15 s each on 4 vCPUs (Intel Xeon).", "Our DFT code, PBEsol+U search for the lowest filling of the orbitals (10 atoms, 16 k-points, spin-polarised, light settings): 2.1 min on 4 vCPUs (Intel Xeon).", "Together these used 31 vCPU-minutes."]}}